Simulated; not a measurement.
{"formula": "CaMgSiO4", "space_group": "Pnma", "property": "the elastic constants, and the bulk, shear and Young's moduli", "method": {"name": "small strains, starting from the crystal as relaxed in optB86b-vdW", "program": "VASP 6.6.1", "run_in": "optB86b-vdW", "as_run": ["VASP strained the relaxed crystal, in optB86b-vdW."], "in_general": "The cell is strained slightly along each independent direction, its atoms are relaxed, and the elastic constants are read from the stresses, in the ground state's own method and magnetic order. The moduli are Hill's means for a dense polycrystal at 0 K. They say how a perfect crystal gives at first, and nothing of when it yields or breaks. Our DFT code, VASP or ABINIT gives the forces and stresses, and our own scripts fit the constants to them. Outside our DFT code they also relax the atoms, and they correct VASP's stress for its cutoff."}, "notes": ["VASP strained the relaxed crystal, in optB86b-vdW."], "values": {"bulk_modulus_in_GPa": 107, "shear_modulus_in_GPa": 56, "Young's_modulus_in_GPa": 144}, "structure": {"cell": {"a": 11.086, "b": 6.379, "c": 4.84}, "sites": [["Ca", "4c", 0.2236, 0.25, 0.4781], ["Mg", "4a", 0, 0, 0], ["Si", "4c", 0.4188, 0.25, 0.9119], ["O", "4c", 0.0525, 0.25, 0.7476], ["O", "4c", 0.4225, 0.25, 0.2488], ["O", "8d", 0.1479, 0.5437, 0.2718]], "relaxed_in": "optB86b-vdW", "starting_structure": "a measured one from the Crystallography Open Database"}, "notes_on_the_results": {"notes": ["Elastic constants in GPa (atoms relaxed under strains of about 1%, x along a and y in the plane of a and b): C₁₁ = 149, C₁₂ = 77.3, C₁₃ = 59.9, C₂₂ = 181, C₂₃ = 71.5, C₃₃ = 222, C₄₄ = 61.0, C₅₅ = 61.2, C₆₆ = 49.4.", "A polycrystal, by Hill's mean: bulk modulus 107 GPa, shear modulus 56.3 GPa, Young's modulus 144 GPa, Poisson's ratio 0.28."]}, "run_times": {"this_calculation": ["The learned potential PET-OMat, finite-difference Hessian to precondition DFT's relaxation, 7 runs (28 atoms): 9 to 13 s each on 4 vCPUs (Intel Xeon), summing to 84 s.", "VASP, optB86b-vdW relaxation in a fixed cell for the elastic constants, 7 runs (28 atoms, 60 k-points): from 4.3 min (2 steps) to 11 min (3 steps) on 32 vCPUs, summing to 47 min.", "Together these used 25 vCPU-hours."]}}